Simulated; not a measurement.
{"formula": "La2OSeF2", "space_group": "R-3m", "property": "surface energy and band edges", "of": {"face": "(1 0 -1 7)", "termination": "F, with O at 0.41 Å beneath it as cut"}, "method": {"name": "r²SCAN on a slab, with HSE06 for the band edges that are marked so", "program": "dft", "known_error": "In our tests on ten faces, ionisation energies were on average 0.4 eV off in HSE06 and 0.8 in r²SCAN, and up to 1.1 and 1.7 too low (MgO), and seven faces' affinities 0.3 and 0.4 eV off on average, and up to 0.9 and 1.2; the surface energy is untested."}, "notes": ["The band edges are the crystal's own, and leave out the face's states in the gap.", "The cut breaks 8.5 La–F (2.41 to 2.65 Å), 5.6 La–Se (3.15 to 3.20 Å) and 2.8 La–O (2.48 Å) bonds per nm², for the two new faces together.", "The slab is bare and stoichiometric. A learned potential (PET-OMat) chose its cut and starting positions, from which r²SCAN relaxed it, with its middle held. A reconstruction may have been missed.", "The remaining notes are on the crystal's structure and ground state.", "The gap in r²SCAN is typically 20 to 30% too narrow, by our tests."], "caution": "The crystal's structure or ground state is in some doubt; see the notes after the results.", "values": {"surface_energy_J_per_m2": 0.64, "ionisation_energy_eV": 5.38, "electron_affinity_eV": 2.31, "ionisation_energy_hse06_eV": 5.71, "electron_affinity_hse06_eV": 1.95, "gap_at_face_eV": 2.7, "filled_surface_states_above_valence_top_eV": 0.37, "tensile_surface_stress_averaged_over_directions_N_per_m": 0.9, "outer_atoms_move_out_from_slab_middle_A": {"F": -0.23}}, "structure": {"cell": {"a": 4.154, "c": 44.643}, "sites": [["La", "6c", 0, 0, 0.1332], ["La", "6c", 0, 0, 0.2934], ["O", "6c", 0, 0, 0.1862], ["Se", "6c", 0, 0, 0.4207], ["F", "6c", 0, 0, 0.0358], ["F", "6c", 0, 0, 0.348]], "relaxed_in": "r²SCAN", "starting_structure": "a calculated one from the Open Quantum Materials Database", "slab": {"atoms": 72, "thickness_A": 18.8, "surface_cell": {"a": 4.15, "b": 17.21, "gamma": 96.9}}}, "ground_state": {"method": "r²SCAN", "program": "dft", "energy_above_hull_meV_per_atom": 16, "magnetic_order": "none"}, "notes_on_the_results": {"notes": ["The remaining notes are on the crystal's structure and ground state.", "The crystal lies 16 meV per atom above another structure of this formula, one from OQMD in space group P6_3/m."]}, "run_times": {"this_property": ["The learned potential PET-OMat, first guess at the structure, which DFT may not use (12 atoms): 9 s on 4 vCPUs (AMD EPYC).", "The learned potential PET-OMat, screening and relaxations of candidate slabs, 3 runs (at most 128 atoms): from 30 s (1 face) to 7.8 min (15 faces) on 16 vCPUs (AMD EPYC), summing to 9.5 min.", "r²SCAN relaxation in a fixed cell, 5 runs (cell with vacuum): from 8 s (24 atoms, 16 k-points, 2 steps) to 88 s (60 atoms, 8 k-points, 6 steps) on 16 vCPUs (AMD EPYC), summing to 3.8 min.", "r²SCAN relaxation in a fixed cell (12 atoms, 16 k-points, cell with vacuum, 5 steps): 9 s on 4 vCPUs (AMD EPYC).", "r²SCAN single point, 4 runs (10 k-points, cell with vacuum): from 35 s (48 atoms) to 63 s (60 atoms) on 16 vCPUs (AMD EPYC), summing to 3.2 min.", "r²SCAN single point, 8 runs: from 7 s (12 atoms, 9 k-points, cell with vacuum) to 41 s (36 atoms, 3 k-points, cell with vacuum) on 4 vCPUs (AMD EPYC), summing to 2.6 min.", "r²SCAN single point with band energies, 3 runs (cell with vacuum): from 12 s (24 atoms, 25 k-points, bands at 16 k-points) to 1.9 min (72 atoms, 10 k-points, bands at 24 k-points) on 16 vCPUs (AMD EPYC), summing to 3.9 min.", "r²SCAN single point with band energies, 2 runs (12 atoms, bands at 1 k-point): 5 s (25 k-points) and 5 s (49 k-points) on 4 vCPUs (AMD EPYC).", "HSE06 single point with band energies (12 atoms, 25 k-points, bands at 3 k-points): 19 s on 16 vCPUs (AMD EPYC).", "HSE06 single point, 3 runs (cell with vacuum): from 36 s (12 atoms, 9 k-points) to 45 min (48 atoms, 3 k-points) on 16 vCPUs (AMD EPYC), summing to 62 min.", "Together these used 22 vCPU-hours.", "These runs were for 3 cuts of its faces together."]}}